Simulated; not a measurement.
{"material": "amorphous Y₆₂Nb₃₈ oxide", "family": "amorphous high-κ oxides", "design": {"base": "Y", "second": "Nb", "second_percent": 38, "third": null, "third_percent": 0, "fourth": null, "fourth_percent": 0, "nitrogen": 0}, "nominal_atomic_percent": {"Nb": 13.19, "O": 65.28, "Y": 21.53}, "method": "One cell of this glass, which learned potentials quenched from the melt and DFT then relaxed. One cell's values scatter about the glass's. Springs kept the hot anions from pairing. So fast a quench leaves more disorder than a real glass has, and the composition may really crystallise or unmix. VASP then calculated the cells in r²SCAN+rVV10 at one k-point, without spin. A cell counts as relaxed if no force is over 0.15 eV/Å. A learned potential proposes how the ions follow a strain or a field, and directions in which it slides are pinned. That can leave one cell's modulus a fifth too high. The moduli are Voigt's averages, an upper bound. Neighbours are counted within 1.32 times the cation's usual distance to its three nearest anions, and their means are over the cations. The mean bond length averages each kind of bond's median. The formation energy is from the elements' crystals and molecules, whose runs had their own cutoff and k-meshes, with no correction. The electrons' responses are plain r²SCAN's. The spectrum is of independent electrons on a finer mesh, with the empty bands raised by HSE06's shift. Tauc's line is fitted where α is 30,000 to 200,000 per cm, and no gap is given where it ends well below the cells' lowest transitions. The index is at 633 nm, from ε∞ in a finite field, with that spectrum's dispersion.", "check_against_measurements": {"summary": "Against measurements on dense films and bulk glasses of oxides and oxynitrides, this method's mean error, and its root-mean-square error in a change, were: density 1% low and 5% (45 cases); Young's modulus 18% low and 21% (29 cases); index 1% high and 3% (34 cases); dielectric constant κ 3% low and 37% (76 cases); Tauc gap 13% low and 23% (31 cases, and 1 with no value). Over amorphous materials of all sorts, they were 1% high and 2% for 50 bond lengths, and 1% high and 13% for 53 coordination numbers. No formation energy or thermal conductivity was compared.", "properties": {"density": {"bar": "met", "least_change_taken_as_resolved": "12%"}, "Young's modulus": {"bar": "missed, with an error in a change of 21% (23% among films), against a bar of 11% and 64% for predicting no change", "least_change_taken_as_resolved": "26%"}, "refractive index": {"bar": "missed, with an error in a change of 4.1% among films, against a bar of 3.5% and 19% for predicting no change", "least_change_taken_as_resolved": "7%"}, "dielectric constant κ": {"bar": "missed, with an error in a change of 37% (45% among films), against a bar of 15% and 90% for predicting no change", "least_change_taken_as_resolved": "57%"}, "Tauc gap": {"bar": "missed, with an error in a change of 23%, against a bar of 9% and 39% for predicting no change", "least_change_taken_as_resolved": "26%"}, "mean bond length": {"bar": "missed, with an error in a change of 2.7% among films, against a bar of 2% and 22% for predicting no change", "least_change_taken_as_resolved": "4%"}, "mean coordination number": {"bar": "missed, with an error in a change of 13% (15% among films), against a bar of 10% and 69% for predicting no change", "least_change_taken_as_resolved": "17%"}}}, "atoms_in_the_cell": {"Nb": 13, "O": 64, "Y": 21}, "density_g_per_cm3": 5.05, "youngs_modulus_gpa": 90.072, "mean_coordination": 6.147, "mean_bond_length_angstrom": 2.185, "formation_energy_ev_per_atom": -3.474, "static_dielectric_constant": 19.958, "refractive_index": 2.056, "tauc_gap_ev": 4.544, "bulk_modulus_gpa": 87.087, "shear_modulus_gpa": 33.922, "electronic_dielectric_constant": 4.076, "hse06_gap_between_levels_at_gamma_ev": 4.469, "failures": [], "structure_from_the_learned_potential": {"cubic_cell_side_angstrom": 11.056, "positions_angstrom": {"Nb": [[2.695, 7.331, 5.195], [6.326, 9.618, 4.515], [9.366, 3.781, 4.475], [1.085, 4.93, 0.714], [8.132, 5.088, 0.607], [0.285, 1.546, 6.473], [5.129, 5.466, 5.892], [4.617, 3.744, 10.616], [1.489, 10.824, 1.684], [4.306, 2.005, 2.715], [10.927, 3.648, 8.773], [7.977, 9.386, 1.081], [8.516, 0.473, 7.332]], "O": [[4.992, 2.069, 0.874], [8.96, 8.806, 10.687], [5.507, 5.06, 0.651], [9.14, 0.213, 1.085], [5.918, 4.756, 4.433], [2.799, 4.35, 0.399], [7.038, 7.966, 4.861], [3.261, 0.287, 2.356], [8.103, 3.779, 5.793], [0.567, 3.864, 2.239], [4.182, 0.998, 7.458], [7.093, 1.765, 7.262], [0.358, 0.797, 2.826], [6.262, 3.17, 9.695], [7.774, 10.086, 6.469], [4.624, 10.477, 9.74], [8.919, 8.864, 2.586], [9.749, 5.469, 3.963], [10.965, 3.287, 5.367], [3.258, 3.424, 3.011], [1.188, 6.541, 1.604], [3.651, 2.295, 9.651], [1.495, 7.284, 6.744], [6.277, 8.225, 8.639], [2.372, 10.044, 7.609], [10.451, 8.819, 4.826], [0.137, 3.408, 10.627], [8.065, 0.226, 9.165], [9.644, 4.973, 8.608], [4.096, 7.616, 0.964], [3.472, 7.71, 9.407], [9.764, 2.452, 7.879], [9.65, 7.904, 7.735], [0.739, 11.05, 5.582], [6.606, 10.768, 0.883], [9.879, 5.742, 0.578], [2.065, 2.172, 5.76], [2.595, 10.057, 0.21], [9.485, 1.125, 5.666], [5.054, 9.888, 5.863], [1.413, 6.326, 4.22], [2.513, 9.063, 4.745], [7.441, 11.052, 3.849], [8.445, 3.205, 0.574], [4.273, 4.979, 9.184], [8.994, 2.517, 3.125], [4.521, 1.297, 4.501], [0.406, 8.867, 9.735], [7.556, 5.792, 2.169], [1.042, 6.067, 10.016], [5.376, 9.125, 3.016], [4.244, 6.614, 4.272], [5.327, 3.692, 6.802], [7.569, 5.82, 9.997], [1.184, 1.77, 8.197], [0.704, 0.684, 0.136], [10.376, 10.967, 7.821], [6.611, 8.104, 0.812], [0.772, 9.18, 1.99], [3.168, 4.871, 6.034], [6.663, 5.88, 7.023], [4.127, 7.152, 6.723], [1.349, 4.293, 7.897], [6.104, 2.568, 3.068]], "Y": [[5.542, 6.704, 2.511], [4.429, 9.09, 7.934], [3.091, 0.042, 5.666], [10.447, 2.201, 1.345], [10.108, 10.567, 10.043], [7.338, 1.593, 1.639], [2.009, 7.94, 0.038], [9.756, 10.668, 3.954], [6.276, 2.466, 5.241], [4.675, 9.76, 0.933], [2.531, 0.296, 9.374], [1.766, 4.137, 4.406], [5.469, 6.897, 10.182], [7.665, 7.868, 7.035], [2.549, 6.152, 8.224], [10.676, 7.378, 3.228], [5.776, 1.101, 9.05], [3.269, 3.0, 7.488], [0.316, 9.098, 6.887], [10.041, 7.064, 9.655], [7.498, 4.116, 8.038]]}}, "structure_relaxed_by_dft": {"cubic_cell_side_angstrom": 11.046, "positions_angstrom": {"Nb": [[2.691, 7.337, 5.175], [6.332, 9.615, 4.512], [9.362, 3.758, 4.485], [1.08, 4.928, 0.72], [8.113, 5.085, 0.606], [0.282, 1.53, 6.467], [5.124, 5.48, 5.873], [4.614, 3.733, 10.619], [1.475, 10.804, 1.689], [4.284, 2.009, 2.727], [10.917, 3.632, 8.761], [7.971, 9.397, 1.081], [8.504, 0.475, 7.308]], "O": [[4.972, 2.102, 0.883], [8.968, 8.791, 10.692], [5.561, 5.058, 0.632], [9.131, 0.201, 1.077], [5.937, 4.788, 4.414], [2.809, 4.352, 0.409], [7.009, 7.94, 4.849], [3.242, 0.309, 2.352], [8.086, 3.77, 5.792], [0.574, 3.855, 2.245], [4.189, 0.985, 7.463], [7.082, 1.76, 7.255], [0.357, 0.808, 2.826], [6.254, 3.159, 9.678], [7.769, 10.082, 6.407], [4.605, 10.459, 9.739], [8.892, 8.851, 2.593], [9.759, 5.44, 3.969], [10.954, 3.284, 5.407], [3.263, 3.444, 3.048], [1.184, 6.54, 1.604], [3.645, 2.285, 9.655], [1.518, 7.292, 6.741], [6.275, 8.241, 8.62], [2.363, 10.043, 7.602], [10.431, 8.792, 4.842], [0.127, 3.41, 10.619], [8.052, 0.198, 9.138], [9.643, 4.964, 8.577], [4.098, 7.598, 0.958], [3.481, 7.695, 9.391], [9.737, 2.426, 7.893], [9.629, 7.909, 7.741], [0.731, 11.029, 5.568], [6.591, 10.779, 0.867], [9.88, 5.707, 0.568], [2.071, 2.16, 5.766], [2.582, 10.036, 0.224], [9.47, 1.141, 5.641], [5.05, 9.876, 5.851], [1.405, 6.327, 4.219], [2.515, 9.068, 4.708], [7.438, 0.002, 3.802], [8.426, 3.202, 0.589], [4.27, 4.957, 9.17], [8.991, 2.505, 3.126], [4.523, 1.285, 4.502], [0.417, 8.858, 9.703], [7.585, 5.813, 2.176], [1.05, 6.054, 10.006], [5.37, 9.133, 3.012], [4.238, 6.614, 4.259], [5.318, 3.698, 6.781], [7.592, 5.845, 9.98], [1.162, 1.771, 8.2], [0.693, 0.676, 0.131], [10.364, 10.962, 7.794], [6.602, 8.112, 0.797], [0.737, 9.173, 2.02], [3.165, 4.878, 6.038], [6.646, 5.881, 7.029], [4.137, 7.155, 6.699], [1.356, 4.28, 7.883], [6.085, 2.577, 3.08]], "Y": [[5.564, 6.701, 2.51], [4.413, 9.087, 7.922], [3.089, 0.042, 5.662], [10.432, 2.197, 1.34], [10.109, 10.546, 10.023], [7.326, 1.593, 1.676], [2.022, 7.922, 0.026], [9.764, 10.647, 3.952], [6.266, 2.467, 5.242], [4.673, 9.745, 0.928], [2.527, 0.3, 9.379], [1.749, 4.138, 4.426], [5.475, 6.895, 10.163], [7.653, 7.863, 7.021], [2.554, 6.133, 8.209], [10.649, 7.366, 3.23], [5.787, 1.08, 9.057], [3.277, 2.994, 7.497], [0.308, 9.08, 6.899], [10.022, 7.044, 9.648], [7.486, 4.112, 8.024]]}}, "run_times": ["melt and quench on the learned potential PET-MAD-S 1.6 (with VASP's single points, to correct its pressure), 6 runs (98 atoms): 8,248 to 15,454 s each on 4 vCPUs (AMD EPYC).", "r²SCAN+rVV10 relaxation in VASP, 6 runs (98 atoms): 333 to 3,164 s each on 16 vCPUs (AMD EPYC, Intel Xeon).", "r²SCAN response to a field in VASP, 4 runs (98 atoms): 1,958 to 3,165 s each on 16 vCPUs (AMD EPYC).", "r²SCAN+rVV10 force constants in VASP, 4 runs (98 atoms): 545 to 683 s each on 16 vCPUs (AMD EPYC).", "r²SCAN+rVV10 elastic constants in VASP, 6 runs (98 atoms): 911 to 1,882 s each on 16 vCPUs (AMD EPYC).", "HSE06 levels in VASP, 4 runs (98 atoms): 327 to 401 s each on 16 vCPUs (AMD EPYC, Intel Xeon).", "r²SCAN optical spectrum in VASP, 4 runs (98 atoms): 712 to 1,205 s each on 16 vCPUs (AMD EPYC)."]}